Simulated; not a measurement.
{"material": "amorphous Zr₅₇Ti₃₁Nb₁₂ oxide", "family": "amorphous high-κ oxides", "design": {"base": "Zr", "second": "Ti", "second_percent": 31, "third": "Nb", "third_percent": 12, "fourth": null, "fourth_percent": 0, "nitrogen": 0}, "nominal_atomic_percent": {"Nb": 3.92, "O": 67.32, "Ti": 10.13, "Zr": 18.63}, "method": "One cell of this glass, which learned potentials quenched from the melt and DFT then relaxed. One cell's values scatter about the glass's. Springs kept the hot anions from pairing. So fast a quench leaves more disorder than a real glass has, and the composition may really crystallise or unmix. VASP then calculated the cells in r²SCAN+rVV10 at one k-point, without spin. A cell counts as relaxed if no force is over 0.15 eV/Å. A learned potential proposes how the ions follow a strain or a field, and directions in which it slides are pinned. That can leave one cell's modulus a fifth too high. The moduli are Voigt's averages, an upper bound. Neighbours are counted within 1.32 times the cation's usual distance to its three nearest anions, and their means are over the cations. The mean bond length averages each kind of bond's median. The formation energy is from the elements' crystals and molecules, whose runs had their own cutoff and k-meshes, with no correction. The electrons' responses are plain r²SCAN's. The spectrum is of independent electrons on a finer mesh, with the empty bands raised by HSE06's shift. Tauc's line is fitted where α is 30,000 to 200,000 per cm, and no gap is given where it ends well below the cells' lowest transitions. The index is at 633 nm, from ε∞ in a finite field, with that spectrum's dispersion.", "check_against_measurements": {"summary": "Against measurements on dense films and bulk glasses of oxides and oxynitrides, this method's mean error, and its root-mean-square error in a change, were: density 1% low and 5% (45 cases); Young's modulus 18% low and 21% (29 cases); index 1% high and 3% (34 cases); dielectric constant κ 3% low and 37% (76 cases); Tauc gap 13% low and 23% (31 cases, and 1 with no value). Over amorphous materials of all sorts, they were 1% high and 2% for 50 bond lengths, and 1% high and 13% for 53 coordination numbers. No formation energy or thermal conductivity was compared.", "properties": {"density": {"bar": "met", "least_change_taken_as_resolved": "12%"}, "Young's modulus": {"bar": "missed, with an error in a change of 21% (23% among films), against a bar of 11% and 64% for predicting no change", "least_change_taken_as_resolved": "26%"}, "refractive index": {"bar": "missed, with an error in a change of 4.1% among films, against a bar of 3.5% and 19% for predicting no change", "least_change_taken_as_resolved": "7%"}, "dielectric constant κ": {"bar": "missed, with an error in a change of 37% (45% among films), against a bar of 15% and 90% for predicting no change", "least_change_taken_as_resolved": "57%"}, "Tauc gap": {"bar": "missed, with an error in a change of 23%, against a bar of 9% and 39% for predicting no change", "least_change_taken_as_resolved": "26%"}, "mean bond length": {"bar": "missed, with an error in a change of 2.7% among films, against a bar of 2% and 22% for predicting no change", "least_change_taken_as_resolved": "4%"}, "mean coordination number": {"bar": "missed, with an error in a change of 13% (15% among films), against a bar of 10% and 69% for predicting no change", "least_change_taken_as_resolved": "17%"}}}, "known_limit": "In the comparison with measurements, five of nine films with much La or Zr had a calculated κ of 1.6 to 1.8 times the measured one, though two of LaLuO₃ had a third too little. So a rise in κ that comes from adding either may not be real.", "atoms_in_the_cell": {"Nb": 4, "O": 66, "Ti": 10, "Zr": 18}, "density_g_per_cm3": 4.995, "youngs_modulus_gpa": 107.595, "mean_coordination": 6.25, "mean_bond_length_angstrom": 2.062, "formation_energy_ev_per_atom": -3.432, "static_dielectric_constant": 31.033, "refractive_index": 2.282, "tauc_gap_ev": 4.184, "bulk_modulus_gpa": 117.11, "shear_modulus_gpa": 39.942, "electronic_dielectric_constant": 4.975, "hse06_gap_between_levels_at_gamma_ev": 3.857, "failures": [], "structure_from_the_learned_potential": {"cubic_cell_side_angstrom": 10.563, "positions_angstrom": {"Nb": [[2.956, 2.924, 0.494], [7.722, 5.035, 7.425], [2.837, 6.694, 6.124], [7.31, 5.63, 1.834]], "O": [[5.61, 0.648, 4.652], [1.417, 1.902, 0.403], [10.18, 8.022, 0.648], [10.53, 2.986, 4.368], [2.424, 5.886, 2.766], [0.121, 1.912, 8.635], [9.049, 2.568, 10.453], [5.342, 9.19, 7.061], [3.802, 1.317, 1.12], [3.298, 7.953, 4.678], [2.886, 3.335, 2.379], [7.247, 6.805, 6.865], [8.476, 9.979, 4.325], [6.076, 1.535, 2.292], [6.685, 2.582, 9.563], [8.82, 3.363, 7.64], [2.431, 9.986, 10.215], [5.418, 9.62, 1.627], [6.376, 8.609, 4.162], [4.976, 9.019, 9.592], [1.425, 3.231, 6.673], [1.815, 3.996, 9.61], [7.438, 8.232, 9.364], [4.3, 3.174, 9.601], [9.291, 5.471, 5.937], [6.282, 4.165, 0.904], [1.634, 5.797, 7.79], [3.432, 10.317, 3.389], [6.783, 1.555, 7.188], [10.464, 8.01, 8.366], [7.188, 5.712, 9.222], [5.949, 4.2, 7.889], [6.951, 4.329, 5.615], [1.162, 5.866, 5.376], [4.5, 6.063, 9.105], [3.706, 4.936, 0.523], [3.073, 10.29, 5.983], [0.527, 0.19, 3.044], [8.647, 0.918, 2.307], [10.021, 8.036, 3.351], [7.254, 0.353, 10.3], [5.978, 6.666, 1.072], [10.053, 10.476, 10.462], [1.423, 10.395, 8.01], [0.364, 0.02, 5.564], [3.296, 7.726, 7.771], [9.418, 8.133, 6.178], [4.579, 2.64, 6.478], [9.097, 10.491, 7.716], [5.272, 5.767, 3.348], [10.553, 5.133, 3.124], [3.893, 1.062, 8.242], [8.83, 5.939, 0.848], [8.016, 3.815, 2.523], [4.841, 6.472, 6.225], [1.693, 8.624, 2.383], [1.295, 8.137, 6.125], [1.359, 6.364, 0.082], [3.607, 7.618, 1.03], [7.945, 6.146, 3.6], [9.626, 5.656, 8.339], [7.858, 9.031, 1.643], [5.262, 3.219, 4.158], [3.332, 4.898, 5.197], [2.649, 2.189, 4.55], [8.06, 2.233, 4.763]], "Ti": [[10.543, 6.7, 6.761], [2.521, 5.754, 9.521], [4.084, 6.162, 1.854], [0.914, 0.61, 9.749], [5.353, 2.283, 8.206], [5.184, 4.985, 4.931], [6.562, 9.336, 0.093], [6.353, 2.249, 5.464], [5.572, 4.661, 9.77], [10.452, 9.536, 7.197]], "Zr": [[7.481, 2.403, 1.02], [0.33, 3.839, 8.156], [4.797, 9.318, 5.189], [2.744, 1.733, 6.476], [9.12, 7.174, 9.712], [0.648, 6.768, 2.051], [1.69, 4.228, 4.053], [1.672, 9.428, 4.353], [6.907, 10.384, 2.956], [9.753, 1.075, 4.27], [4.151, 1.767, 3.153], [8.33, 7.932, 4.563], [8.481, 1.605, 8.782], [3.382, 9.554, 1.388], [8.891, 4.252, 4.277], [9.825, 9.666, 1.773], [3.408, 9.659, 8.347], [5.697, 7.454, 8.124]]}}, "structure_relaxed_by_dft": {"cubic_cell_side_angstrom": 10.566, "positions_angstrom": {"Nb": [[2.976, 2.949, 0.483], [7.754, 5.005, 7.493], [2.843, 6.728, 6.119], [7.24, 5.545, 1.891]], "O": [[5.599, 0.69, 4.637], [1.424, 1.954, 0.349], [10.169, 8.029, 0.624], [10.535, 2.972, 4.352], [2.395, 5.902, 2.771], [0.188, 1.866, 8.527], [9.052, 2.602, 10.356], [5.375, 9.297, 7.051], [3.796, 1.329, 1.12], [3.296, 7.995, 4.679], [2.908, 3.385, 2.354], [7.288, 6.77, 6.98], [8.456, 10.01, 4.343], [6.075, 1.536, 2.284], [6.662, 2.238, 9.574], [8.841, 3.309, 7.589], [2.461, 10.032, 10.229], [5.405, 9.585, 1.662], [6.349, 8.633, 4.203], [4.999, 9.072, 9.583], [1.436, 3.34, 6.562], [1.897, 3.995, 9.501], [7.418, 8.135, 9.428], [4.401, 3.242, 9.693], [9.326, 5.402, 5.981], [6.285, 4.045, 0.909], [1.682, 5.887, 7.769], [3.415, 10.347, 3.4], [6.776, 1.617, 7.159], [10.382, 7.955, 8.335], [7.354, 5.584, 9.337], [5.989, 4.213, 8.035], [6.919, 4.327, 5.671], [1.177, 5.893, 5.355], [4.477, 6.151, 9.078], [3.655, 4.979, 0.497], [3.062, 10.37, 6.018], [0.504, 0.154, 3.036], [8.644, 0.904, 2.293], [10.022, 8.045, 3.328], [7.392, 0.204, 10.47], [5.917, 6.418, 0.832], [10.094, 10.518, 10.484], [1.384, 10.249, 8.051], [0.335, 0.021, 5.579], [3.348, 7.837, 7.694], [9.425, 8.096, 6.105], [4.591, 2.719, 6.488], [9.051, 10.427, 7.736], [5.317, 5.802, 3.27], [10.537, 5.125, 3.151], [3.794, 1.189, 8.282], [8.783, 5.995, 0.997], [8.044, 3.806, 2.493], [4.885, 6.524, 6.2], [1.708, 8.61, 2.389], [1.286, 8.145, 6.114], [1.267, 6.282, 0.084], [3.622, 7.622, 1.014], [7.897, 6.102, 3.665], [9.68, 5.582, 8.358], [7.836, 8.918, 1.779], [5.265, 3.278, 4.135], [3.37, 4.953, 5.174], [2.655, 2.227, 4.521], [8.057, 2.253, 4.732]], "Ti": [[10.535, 6.683, 6.747], [2.502, 5.785, 9.524], [4.016, 6.161, 1.867], [0.936, 0.619, 9.735], [5.339, 2.361, 8.268], [5.212, 5.025, 4.906], [6.565, 9.257, 0.147], [6.364, 2.293, 5.476], [5.583, 4.852, 9.894], [10.432, 9.498, 7.198]], "Zr": [[7.532, 2.324, 0.991], [0.341, 3.807, 8.111], [4.769, 9.384, 5.181], [2.77, 1.83, 6.458], [9.111, 7.073, 9.743], [0.598, 6.76, 2.057], [1.684, 4.225, 4.094], [1.653, 9.444, 4.36], [6.888, 10.393, 2.968], [9.753, 1.073, 4.26], [4.166, 1.801, 3.133], [8.319, 7.955, 4.493], [8.471, 1.566, 8.712], [3.361, 9.562, 1.409], [8.898, 4.245, 4.288], [9.786, 9.658, 1.748], [3.42, 9.749, 8.345], [5.666, 7.553, 8.07]]}}, "run_times": ["melt and quench on the learned potential PET-MAD-S 1.6 (with VASP's single points, to correct its pressure), 6 runs (98 to 101 atoms): 2,996 to 5,809 s each on 4 vCPUs (AMD EPYC, Intel Xeon).", "r²SCAN+rVV10 relaxation in VASP, 6 runs (98 to 101 atoms): 485 to 1,724 s each on 16 vCPUs (AMD EPYC, Intel Xeon).", "r²SCAN response to a field in VASP, 4 runs (98 to 101 atoms): 1,988 to 2,837 s each on 16 vCPUs (AMD EPYC).", "r²SCAN+rVV10 force constants in VASP, 4 runs (98 to 101 atoms): 619 to 797 s each on 16 vCPUs (AMD EPYC).", "r²SCAN+rVV10 elastic constants in VASP, 5 runs (98 to 101 atoms): 817 to 2,088 s each on 16 vCPUs (AMD EPYC, Intel Xeon).", "HSE06 levels in VASP, 4 runs (98 to 101 atoms): 254 to 432 s each on 16 vCPUs (AMD EPYC, Intel Xeon).", "r²SCAN optical spectrum in VASP, 4 runs (98 to 101 atoms): 514 to 1,317 s each on 16 vCPUs (AMD EPYC).", "r²SCAN+rVV10 elastic constants in VASP, with no result: 1,361 s on 16 vCPUs (AMD EPYC)."]}